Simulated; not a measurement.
{"formula": "CsOsHCl6", "space_group": "P-1", "property": "refractive index and optical absorption", "method": {"name": "r²SCAN+rVV10 by independent particles, moved to HSE06's gap, without excitons, local fields, phonons or spin–orbit coupling", "program": "dft", "known_error": "We have no test on magnets, and in our tests on 54 other crystals with direct gaps over 1.2 eV, it missed the refractive index measured below the gap by 3% on average."}, "notes": ["Spin–orbit coupling, which is left out, may change the gap and this spectrum.", "The onsets share the error of HSE06's gap. In our one test on a magnet of a 4d or 5d metal HSE06's gap was about 2 eV wider than the measured one, and in 44 magnetic insulators of 3d metals it missed by 0.7 eV on average.", "The remaining notes are on the crystal's structure and ground state.", "Without a U, the gap in r²SCAN+rVV10 of a compound with moments on an open d shell can be several times too narrow.", "The magnetic orders were compared without spin–orbit coupling, which is strong on Os, and can change which is lowest.", "r²SCAN+rVV10 can choose the wrong magnetic order, or give one to a crystal that really has none."], "caution": "Some of these results are doubtful; see the notes after them.", "values": {"refractive_index_at_long_wavelengths": 2.0, "electronic_permittivity": 3.98, "refractive_index_at_589_nm": 2.1, "refractive_index_at_589_nm_by_polarisation": {"at 35° from a": 1.99, "at 47° from b": 2.15, "at 37° from c": 2.17}, "birefringence_at_long_wavelengths": 0.205, "birefringence_at_589_nm": 0.177, "abbe_number": null, "onset_of_direct_absorption_at_1_per_μm_eV": 1.67, "onset_above_band_gap_eV": 0.08, "onset_of_direct_absorption_at_10_per_μm_eV": 2.42, "direct_absorption_at_589_nm_per_μm": 0.0055, "efficiency_of_an_ideal_solar_cell_0.5_μm_thick_by_direct_absorption_percent": 18.8}, "structure": {"cell": {"a": 6.037, "b": 6.115, "c": 6.298, "alpha": 79, "beta": 78.17, "gamma": 94.22}, "sites": [["Cs", "1a", 0, 0, 0], ["Os", "1h", 0.5, 0.5, 0.5], ["H", "1g", 0, 0.5, 0.5], ["Cl", "2i", 0.1637, 0.3247, 0.4375], ["Cl", "2i", 0.2929, 0.5631, 0.8307], ["Cl", "2i", 0.4277, 0.8418, 0.306]], "relaxed_in": "r²SCAN+rVV10", "starting_structure": "a calculated one from the Alexandria database"}, "ground_state": {"method": "r²SCAN+rVV10", "program": "dft", "energy_above_hull_meV_per_atom": 38, "magnetic_order": "antiferromagnetic"}, "notes_on_the_results": {"notes": ["Every transition is moved up by 1.08 eV, which makes the least direct gap 1.67 eV, as in HSE06. The band gap in HSE06 is 1.59 eV, and without phonons nothing is absorbed between the two.", "The transition across r²SCAN+rVV10's least direct gap is forbidden or nearly so: its Kane energy 2|p|²/m is under 0.01 eV. No transition at that point up to 3.0 eV higher has a mean Kane energy of 1 eV.", "Some polarisation reaches 1 per μm at 1.67 eV, and each has done so by 1.76 eV. But they don't all reach it at once until 2.46 eV.", "Up to 9 eV, the mean ε₂, smoothed by 0.1 eV, has 5 peaks, of which the lowest in energy and the most prominent are 1.1 at 2.5 eV, 3.6 at 3.8 eV, 2.6 at 6.2 eV and 4.5 at 8.2 eV.", "Light of 589 nm lies above the direct gap, so the index there is the real part of a complex one, which we haven't tested and which can change fast with the wavelength. The mean index doesn't rise from 656 nm to 486, where it is 2.12 and 1.95, so it has no Abbe number.", "Sunlight (AM1.5G) offers 25.7 mA/cm² above the band gap of 1.59 eV, of which a film 500 nm thick on a mirror, with no reflection at its front, absorbs 15.9 by direct transitions. With only the radiative loss of a perfect absorber with that gap, a film's efficiency would be 18.8%. That is as uncertain as the absorption near the edge.", "The shift exceeds the gap that it corrects, so the strength of the absorption near the edge is uncertain. Where that absorption is strong, the index is uncertain too, even at long wavelengths. In a magnet one shift for all transitions is crude, and those within an ion's own shell, which colour many such crystals, are missing. If p, d or f levels of Os form a band edge, spin–orbit coupling mixes them, which can brighten a weak or forbidden transition, though not one that parity forbids, and can shrink the spread between polarisations.", "The remaining notes are on the crystal's structure and ground state.", "By the formula's charges, its Os has four 5d electrons, and in an octahedron spin–orbit coupling usually leaves such an ion with no moment (J = 0). So the real crystal may well have no moments on Os, and no order of them. In our tests K₂OsBr₆ and Ba₂YIrO₆ kept their moments even with the coupling, though both are really non-magnetic (Warzanowski et al., doi:10.1103/PhysRevB.108.125120, 2023; and Hammerath et al., arXiv:1707.06027, 2017)."]}, "run_times": {"this_property": ["HSE06 single point with band energies (18 atoms, 3×3×3 k-mesh, bands at 9 k-points, spin-polarised): 86 s on 32 vCPUs (Intel Xeon).", "r²SCAN+rVV10 single point with independent-particle optics (18 atoms, 105 k-points, 159 bands, k·p interpolation between the k-points, spin-polarised): 1.9 min on 16 vCPUs (Intel Xeon).", "r²SCAN+rVV10 single point with independent-particle optics (18 atoms, 105 k-points, 1 k-point for the optics, 37 empty bands, spin-polarised): 68 s on 16 vCPUs (Intel Xeon).", "Together these used 94 vCPU-minutes."]}}